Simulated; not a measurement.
{"series": "exchange with a surface group, as the face changes (reaction: SnCl₄(g) + H* → SnCl₃* + HCl(g); crystal: Si; cover of the other sites: H)", "what_changes": "the face", "about": "These values are gathered from the members' own records, and the series may have further members that aren't given here. A pair of members is compared in the methods that have both. The methods disagree on it if two put it in opposite orders, each by more than any stated margin, and it's otherwise too close to tell if one is within that margin. Signs are counted likewise. A percentage is null where the mean size is within the margin. Agreement between methods doesn't show that they're right.", "quantities": [{"quantity": "the barrier from the lowest earlier minimum on the surface to the saddle, in eV", "methods_and_checks": [{"for": ["(001)-2×1 with rebonded SB steps, at a surface Si atom that is rebonded to a step", "(001)-2×1, at a surface Si atom"], "about": "Plane-wave PAW DFT on slabs in the DFT code, with no zero-point terms. A learned potential proposed the structures, r²SCAN+rVV10 converged them, and any other method is a single point on those. This sort of step hasn't been checked against measurements. Where 17 of our saddles' energies from the gas were set against experiments, mostly for small molecules on silicon and metals, r²SCAN+rVV10 was off by 0.38 eV on average (70% of their mean size), and too low in 16. On the same structures the error was 0.30 eV (55%) in rev-vdW-DF2, 0.28 eV (51%) in RPBE. RPBE has no dispersion term, so can put a state that dispersion binds, as it does a large adsorbed molecule, far too high. The methods' agreement is therefore also counted without it."}, {"for": ["(001)-2×1 with unrebonded SB steps, at a surface Si atom at a step's edge", "(110), at a surface Si atom"], "about": "Plane-wave PAW DFT on slabs in the DFT code, with no zero-point terms. A learned potential proposed the structures, r²SCAN+rVV10 converged them, and any other method is a single point on those. This sort of step hasn't been checked against measurements. Where 17 of our saddles' energies from the gas were set against experiments, mostly for small molecules on silicon and metals, r²SCAN+rVV10 was off by 0.38 eV on average (70% of their mean size), and too low in 16. On the same structures the error was 0.30 eV (55%) in rev-vdW-DF2, 0.28 eV (51%) in RPBE. RPBE has no dispersion term, so can put a state that dispersion binds, as it does a large adsorbed molecule, far too high. The methods' agreement is therefore also counted without it. A value “on a cluster” is a hybrid's on the slab, corrected to the named method on a cluster that is cut from it, and so isn't independent of that hybrid's."}], "members": [{"member": "(001)-2×1 with rebonded SB steps, at a surface Si atom that is rebonded to a step", "note": "No path was found."}, {"member": "(001)-2×1 with unrebonded SB steps, at a surface Si atom at a step's edge", "r²SCAN+rVV10": 1.62, "CCSD(T) on a cluster": 1.99, "HSE06-D3(BJ)": 1.62, "rev-vdW-DF2": 1.51, "RPBE": 2.24, "ωB97M-V on a cluster": 2.0}, {"member": "(001)-2×1, at a surface Si atom", "note": "Its own record lists a doubt.", "r²SCAN+rVV10": 1.07, "HSE06-D3(BJ)": 1.07, "rev-vdW-DF2": 0.93, "RPBE": 1.43, "ωB97M-V": 1.34}, {"member": "(110), at a surface Si atom", "r²SCAN+rVV10": 1.81, "CCSD(T) on a cluster": 2.19, "HSE06-D3(BJ)": 1.84, "rev-vdW-DF2": 1.69, "RPBE": 2.22, "ωB97M-V on a cluster": 2.2}], "agreement": {"margin": 0.03, "all methods but CCSD(T) on a cluster and RPBE and ωB97M-V on a cluster": {"on_each_member's_sign": {"agree": 3, "disagree": 0}, "on_each_pair's_order": {"agree": 3, "disagree": 0}}, "all methods": {"on_each_member's_sign": {"agree": 3, "disagree": 0}, "on_each_pair's_order": {"agree": 2, "disagree": 0, "too_close_to_tell": 1}}, "HSE06-D3(BJ) against r²SCAN+rVV10": {"on_each_member's_sign": {"agree": 3, "disagree": 0}, "on_each_pair's_order": {"agree": 3, "disagree": 0}, "mean_difference": 0.01, "mean_absolute_difference_as_percent_of_the_mean_size": 0.7, "mean_absolute_difference_in_changes_between_members_as_percent_of_their_mean_size": 4.1}, "rev-vdW-DF2 against r²SCAN+rVV10": {"on_each_member's_sign": {"agree": 3, "disagree": 0}, "on_each_pair's_order": {"agree": 3, "disagree": 0}, "mean_difference": -0.123, "mean_absolute_difference_as_percent_of_the_mean_size": 8.2, "mean_absolute_difference_in_changes_between_members_as_percent_of_their_mean_size": 4.1}, "RPBE against r²SCAN+rVV10": {"on_each_member's_sign": {"agree": 3, "disagree": 0}, "on_each_pair's_order": {"agree": 2, "disagree": 0, "too_close_to_tell": 1}, "mean_difference": 0.463, "mean_absolute_difference_as_percent_of_the_mean_size": 30.9, "mean_absolute_difference_in_changes_between_members_as_percent_of_their_mean_size": 35.1}, "CCSD(T) on a cluster against r²SCAN+rVV10": {"on_each_member's_sign": {"agree": 2, "disagree": 0}, "on_each_pair's_order": {"agree": 1, "disagree": 0}, "mean_difference": 0.375, "mean_absolute_difference_as_percent_of_the_mean_size": 21.9, "mean_absolute_difference_in_changes_between_members_as_percent_of_their_mean_size": 5.3}, "ωB97M-V on a cluster against r²SCAN+rVV10": {"on_each_member's_sign": {"agree": 2, "disagree": 0}, "on_each_pair's_order": {"agree": 1, "disagree": 0}, "mean_difference": 0.385, "mean_absolute_difference_as_percent_of_the_mean_size": 22.4, "mean_absolute_difference_in_changes_between_members_as_percent_of_their_mean_size": 5.3}}}, {"quantity": "the largest rise on the whole way from the reactants to the products, any desorption included, in eV", "methods_and_checks": [{"for": ["(001)-2×1 with rebonded SB steps, at a surface Si atom that is rebonded to a step", "(001)-2×1, at a surface Si atom"], "about": "Plane-wave PAW DFT on slabs in the DFT code, with no zero-point terms. A learned potential proposed the structures, r²SCAN+rVV10 converged them, and any other method is a single point on those. This sort of step hasn't been checked against measurements. Where 17 of our saddles' energies from the gas were set against experiments, mostly for small molecules on silicon and metals, r²SCAN+rVV10 was off by 0.38 eV on average (70% of their mean size), and too low in 16. On the same structures the error was 0.30 eV (55%) in rev-vdW-DF2, 0.28 eV (51%) in RPBE. RPBE has no dispersion term, so can put a state that dispersion binds, as it does a large adsorbed molecule, far too high. The methods' agreement is therefore also counted without it."}, {"for": ["(001)-2×1 with unrebonded SB steps, at a surface Si atom at a step's edge", "(110), at a surface Si atom"], "about": "Plane-wave PAW DFT on slabs in the DFT code, with no zero-point terms. A learned potential proposed the structures, r²SCAN+rVV10 converged them, and any other method is a single point on those. This sort of step hasn't been checked against measurements. Where 17 of our saddles' energies from the gas were set against experiments, mostly for small molecules on silicon and metals, r²SCAN+rVV10 was off by 0.38 eV on average (70% of their mean size), and too low in 16. On the same structures the error was 0.30 eV (55%) in rev-vdW-DF2, 0.28 eV (51%) in RPBE. RPBE has no dispersion term, so can put a state that dispersion binds, as it does a large adsorbed molecule, far too high. The methods' agreement is therefore also counted without it. A value “on a cluster” is a hybrid's on the slab, corrected to the named method on a cluster that is cut from it, and so isn't independent of that hybrid's."}], "members": [{"member": "(001)-2×1 with rebonded SB steps, at a surface Si atom that is rebonded to a step", "note": "No path was found."}, {"member": "(001)-2×1 with unrebonded SB steps, at a surface Si atom at a step's edge", "r²SCAN+rVV10": 1.62, "CCSD(T) on a cluster": 1.99, "HSE06-D3(BJ)": 1.62, "rev-vdW-DF2": 1.51, "RPBE": 2.46, "ωB97M-V on a cluster": 2.0}, {"member": "(001)-2×1, at a surface Si atom", "note": "Its own record lists a doubt.", "r²SCAN+rVV10": 1.07, "HSE06-D3(BJ)": 1.07, "rev-vdW-DF2": 0.93, "RPBE": 1.82, "ωB97M-V": 1.34}, {"member": "(110), at a surface Si atom", "r²SCAN+rVV10": 1.81, "CCSD(T) on a cluster": 2.19, "HSE06-D3(BJ)": 1.84, "rev-vdW-DF2": 1.69, "RPBE": 2.41, "ωB97M-V on a cluster": 2.2}], "agreement": {"margin": 0.03, "all methods but CCSD(T) on a cluster and RPBE and ωB97M-V on a cluster": {"on_each_member's_sign": {"agree": 3, "disagree": 0}, "on_each_pair's_order": {"agree": 3, "disagree": 0}}, "all methods": {"on_each_member's_sign": {"agree": 3, "disagree": 0}, "on_each_pair's_order": {"agree": 2, "disagree": 1}}, "HSE06-D3(BJ) against r²SCAN+rVV10": {"on_each_member's_sign": {"agree": 3, "disagree": 0}, "on_each_pair's_order": {"agree": 3, "disagree": 0}, "mean_difference": 0.01, "mean_absolute_difference_as_percent_of_the_mean_size": 0.7, "mean_absolute_difference_in_changes_between_members_as_percent_of_their_mean_size": 4.1}, "rev-vdW-DF2 against r²SCAN+rVV10": {"on_each_member's_sign": {"agree": 3, "disagree": 0}, "on_each_pair's_order": {"agree": 3, "disagree": 0}, "mean_difference": -0.123, "mean_absolute_difference_as_percent_of_the_mean_size": 8.2, "mean_absolute_difference_in_changes_between_members_as_percent_of_their_mean_size": 4.1}, "RPBE against r²SCAN+rVV10": {"on_each_member's_sign": {"agree": 3, "disagree": 0}, "on_each_pair's_order": {"agree": 2, "disagree": 1}, "mean_difference": 0.73, "mean_absolute_difference_as_percent_of_the_mean_size": 48.7, "mean_absolute_difference_in_changes_between_members_as_percent_of_their_mean_size": 32.4}, "CCSD(T) on a cluster against r²SCAN+rVV10": {"on_each_member's_sign": {"agree": 2, "disagree": 0}, "on_each_pair's_order": {"agree": 1, "disagree": 0}, "mean_difference": 0.375, "mean_absolute_difference_as_percent_of_the_mean_size": 21.9, "mean_absolute_difference_in_changes_between_members_as_percent_of_their_mean_size": 5.3}, "ωB97M-V on a cluster against r²SCAN+rVV10": {"on_each_member's_sign": {"agree": 2, "disagree": 0}, "on_each_pair's_order": {"agree": 1, "disagree": 0}, "mean_difference": 0.385, "mean_absolute_difference_as_percent_of_the_mean_size": 22.4, "mean_absolute_difference_in_changes_between_members_as_percent_of_their_mean_size": 5.3}}}, {"quantity": "the saddle's energy from the gas, in eV", "methods_and_checks": [{"for": ["(001)-2×1 with rebonded SB steps, at a surface Si atom that is rebonded to a step", "(001)-2×1, at a surface Si atom"], "about": "Plane-wave PAW DFT on slabs in the DFT code, with no zero-point terms. A learned potential proposed the structures, r²SCAN+rVV10 converged them, and any other method is a single point on those. This sort of step hasn't been checked against measurements. Where 17 of our saddles' energies from the gas were set against experiments, mostly for small molecules on silicon and metals, r²SCAN+rVV10 was off by 0.38 eV on average (70% of their mean size), and too low in 16. On the same structures the error was 0.30 eV (55%) in rev-vdW-DF2, 0.28 eV (51%) in RPBE. RPBE has no dispersion term, so can put a state that dispersion binds, as it does a large adsorbed molecule, far too high. The methods' agreement is therefore also counted without it."}, {"for": ["(001)-2×1 with unrebonded SB steps, at a surface Si atom at a step's edge", "(110), at a surface Si atom"], "about": "Plane-wave PAW DFT on slabs in the DFT code, with no zero-point terms. A learned potential proposed the structures, r²SCAN+rVV10 converged them, and any other method is a single point on those. This sort of step hasn't been checked against measurements. Where 17 of our saddles' energies from the gas were set against experiments, mostly for small molecules on silicon and metals, r²SCAN+rVV10 was off by 0.38 eV on average (70% of their mean size), and too low in 16. On the same structures the error was 0.30 eV (55%) in rev-vdW-DF2, 0.28 eV (51%) in RPBE. RPBE has no dispersion term, so can put a state that dispersion binds, as it does a large adsorbed molecule, far too high. The methods' agreement is therefore also counted without it. A value “on a cluster” is a hybrid's on the slab, corrected to the named method on a cluster that is cut from it, and so isn't independent of that hybrid's."}], "members": [{"member": "(001)-2×1 with rebonded SB steps, at a surface Si atom that is rebonded to a step", "note": "No path was found."}, {"member": "(001)-2×1 with unrebonded SB steps, at a surface Si atom at a step's edge", "r²SCAN+rVV10": 1.25, "CCSD(T) on a cluster": 1.52, "HSE06-D3(BJ)": 1.1, "rev-vdW-DF2": 1.14, "RPBE": 2.46, "ωB97M-V on a cluster": 1.51}, {"member": "(001)-2×1, at a surface Si atom", "note": "Its own record lists a doubt.", "r²SCAN+rVV10": 0.7, "HSE06-D3(BJ)": 0.51, "rev-vdW-DF2": 0.56, "RPBE": 1.82, "ωB97M-V": 0.86}, {"member": "(110), at a surface Si atom", "r²SCAN+rVV10": 1.49, "CCSD(T) on a cluster": 1.77, "HSE06-D3(BJ)": 1.36, "rev-vdW-DF2": 1.36, "RPBE": 2.41, "ωB97M-V on a cluster": 1.76}], "agreement": {"margin": 0.03, "all methods but CCSD(T) on a cluster and RPBE and ωB97M-V on a cluster": {"on_each_member's_sign": {"agree": 3, "disagree": 0}, "on_each_pair's_order": {"agree": 3, "disagree": 0}}, "all methods": {"on_each_member's_sign": {"agree": 3, "disagree": 0}, "on_each_pair's_order": {"agree": 2, "disagree": 1}}, "HSE06-D3(BJ) against r²SCAN+rVV10": {"on_each_member's_sign": {"agree": 3, "disagree": 0}, "on_each_pair's_order": {"agree": 3, "disagree": 0}, "mean_difference": -0.157, "mean_absolute_difference_as_percent_of_the_mean_size": 13.7, "mean_absolute_difference_in_changes_between_members_as_percent_of_their_mean_size": 7.6}, "rev-vdW-DF2 against r²SCAN+rVV10": {"on_each_member's_sign": {"agree": 3, "disagree": 0}, "on_each_pair's_order": {"agree": 3, "disagree": 0}, "mean_difference": -0.127, "mean_absolute_difference_as_percent_of_the_mean_size": 11.0, "mean_absolute_difference_in_changes_between_members_as_percent_of_their_mean_size": 3.8}, "RPBE against r²SCAN+rVV10": {"on_each_member's_sign": {"agree": 3, "disagree": 0}, "on_each_pair's_order": {"agree": 2, "disagree": 1}, "mean_difference": 1.08, "mean_absolute_difference_as_percent_of_the_mean_size": 94.5, "mean_absolute_difference_in_changes_between_members_as_percent_of_their_mean_size": 36.7}, "CCSD(T) on a cluster against r²SCAN+rVV10": {"on_each_member's_sign": {"agree": 2, "disagree": 0}, "on_each_pair's_order": {"agree": 1, "disagree": 0}, "mean_difference": 0.275, "mean_absolute_difference_as_percent_of_the_mean_size": 20.1, "mean_absolute_difference_in_changes_between_members_as_percent_of_their_mean_size": 4.2}, "ωB97M-V on a cluster against r²SCAN+rVV10": {"on_each_member's_sign": {"agree": 2, "disagree": 0}, "on_each_pair's_order": {"agree": 1, "disagree": 0}, "mean_difference": 0.265, "mean_absolute_difference_as_percent_of_the_mean_size": 19.3, "mean_absolute_difference_in_changes_between_members_as_percent_of_their_mean_size": 4.2}}}, {"quantity": "the adsorption energy, in eV", "methods_and_checks": [{"for": ["(001)-2×1 with rebonded SB steps, at a surface Si atom that is rebonded to a step", "(001)-2×1, at a surface Si atom"], "about": "Plane-wave PAW DFT on slabs in the DFT code, with no zero-point terms. A learned potential proposed the structures, r²SCAN+rVV10 converged them, and any other method is a single point on those. This sort of step hasn't been checked against measurements. Where 17 of our saddles' energies from the gas were set against experiments, mostly for small molecules on silicon and metals, r²SCAN+rVV10 was off by 0.38 eV on average (70% of their mean size), and too low in 16. On the same structures the error was 0.30 eV (55%) in rev-vdW-DF2, 0.28 eV (51%) in RPBE. RPBE has no dispersion term, so can put a state that dispersion binds, as it does a large adsorbed molecule, far too high. The methods' agreement is therefore also counted without it."}, {"for": ["(001)-2×1 with unrebonded SB steps, at a surface Si atom at a step's edge", "(110), at a surface Si atom"], "about": "Plane-wave PAW DFT on slabs in the DFT code, with no zero-point terms. A learned potential proposed the structures, r²SCAN+rVV10 converged them, and any other method is a single point on those. This sort of step hasn't been checked against measurements. Where 17 of our saddles' energies from the gas were set against experiments, mostly for small molecules on silicon and metals, r²SCAN+rVV10 was off by 0.38 eV on average (70% of their mean size), and too low in 16. On the same structures the error was 0.30 eV (55%) in rev-vdW-DF2, 0.28 eV (51%) in RPBE. RPBE has no dispersion term, so can put a state that dispersion binds, as it does a large adsorbed molecule, far too high. The methods' agreement is therefore also counted without it. A value “on a cluster” is a hybrid's on the slab, corrected to the named method on a cluster that is cut from it, and so isn't independent of that hybrid's."}], "members": [{"member": "(001)-2×1 with rebonded SB steps, at a surface Si atom that is rebonded to a step", "r²SCAN+rVV10": -0.47, "HSE06-D3(BJ)": -0.61, "rev-vdW-DF2": -0.45, "RPBE": 0.31}, {"member": "(001)-2×1 with unrebonded SB steps, at a surface Si atom at a step's edge", "r²SCAN+rVV10": -0.37, "CCSD(T) on a cluster": -0.47, "HSE06-D3(BJ)": -0.52, "rev-vdW-DF2": -0.37, "RPBE": 0.22, "ωB97M-V on a cluster": -0.49}, {"member": "(001)-2×1, at a surface Si atom", "note": "Its own record lists a doubt.", "r²SCAN+rVV10": -0.38, "HSE06-D3(BJ)": -0.56, "rev-vdW-DF2": -0.36, "RPBE": 0.39, "ωB97M-V": -0.49}, {"member": "(110), at a surface Si atom", "r²SCAN+rVV10": -0.33, "CCSD(T) on a cluster": -0.42, "HSE06-D3(BJ)": -0.48, "rev-vdW-DF2": -0.33, "RPBE": 0.19, "ωB97M-V on a cluster": -0.44}], "agreement": {"margin": 0.03, "all methods but RPBE and CCSD(T) on a cluster and ωB97M-V on a cluster": {"on_each_member's_sign": {"agree": 4, "disagree": 0}, "on_each_pair's_order": {"agree": 4, "disagree": 0, "too_close_to_tell": 2}}, "all methods": {"on_each_member's_sign": {"agree": 0, "disagree": 4}, "on_each_pair's_order": {"agree": 1, "disagree": 4, "too_close_to_tell": 1}}, "HSE06-D3(BJ) against r²SCAN+rVV10": {"on_each_member's_sign": {"agree": 4, "disagree": 0}, "on_each_pair's_order": {"agree": 5, "disagree": 0, "too_close_to_tell": 1}, "mean_difference": -0.155, "mean_absolute_difference_as_percent_of_the_mean_size": 40.0, "mean_absolute_difference_in_changes_between_members_as_percent_of_their_mean_size": 27.9}, "rev-vdW-DF2 against r²SCAN+rVV10": {"on_each_member's_sign": {"agree": 4, "disagree": 0}, "on_each_pair's_order": {"agree": 4, "disagree": 0, "too_close_to_tell": 2}, "mean_difference": 0.01, "mean_absolute_difference_as_percent_of_the_mean_size": 2.6, "mean_absolute_difference_in_changes_between_members_as_percent_of_their_mean_size": 18.6}, "RPBE against r²SCAN+rVV10": {"on_each_member's_sign": {"agree": 0, "disagree": 4}, "on_each_pair's_order": {"agree": 1, "disagree": 3, "too_close_to_tell": 2}, "mean_difference": 0.665, "mean_absolute_difference_as_percent_of_the_mean_size": 171.6, "mean_absolute_difference_in_changes_between_members_as_percent_of_their_mean_size": 223.3}, "CCSD(T) on a cluster against r²SCAN+rVV10": {"on_each_member's_sign": {"agree": 2, "disagree": 0}, "on_each_pair's_order": {"agree": 1, "disagree": 0}, "mean_difference": -0.095, "mean_absolute_difference_as_percent_of_the_mean_size": 27.1, "mean_absolute_difference_in_changes_between_members_as_percent_of_their_mean_size": 25.0}, "ωB97M-V on a cluster against r²SCAN+rVV10": {"on_each_member's_sign": {"agree": 2, "disagree": 0}, "on_each_pair's_order": {"agree": 1, "disagree": 0}, "mean_difference": -0.115, "mean_absolute_difference_as_percent_of_the_mean_size": 32.9, "mean_absolute_difference_in_changes_between_members_as_percent_of_their_mean_size": 25.0}}}, {"quantity": "the reaction energy, in eV", "methods_and_checks": [{"for": ["(001)-2×1 with rebonded SB steps, at a surface Si atom that is rebonded to a step", "(001)-2×1, at a surface Si atom"], "about": "Plane-wave PAW DFT on slabs in the DFT code, with no zero-point terms. A learned potential proposed the structures, r²SCAN+rVV10 converged them, and any other method is a single point on those. This sort of step hasn't been checked against measurements. Where 17 of our saddles' energies from the gas were set against experiments, mostly for small molecules on silicon and metals, r²SCAN+rVV10 was off by 0.38 eV on average (70% of their mean size), and too low in 16. On the same structures the error was 0.30 eV (55%) in rev-vdW-DF2, 0.28 eV (51%) in RPBE. RPBE has no dispersion term, so can put a state that dispersion binds, as it does a large adsorbed molecule, far too high. The methods' agreement is therefore also counted without it."}, {"for": ["(001)-2×1 with unrebonded SB steps, at a surface Si atom at a step's edge", "(110), at a surface Si atom"], "about": "Plane-wave PAW DFT on slabs in the DFT code, with no zero-point terms. A learned potential proposed the structures, r²SCAN+rVV10 converged them, and any other method is a single point on those. This sort of step hasn't been checked against measurements. Where 17 of our saddles' energies from the gas were set against experiments, mostly for small molecules on silicon and metals, r²SCAN+rVV10 was off by 0.38 eV on average (70% of their mean size), and too low in 16. On the same structures the error was 0.30 eV (55%) in rev-vdW-DF2, 0.28 eV (51%) in RPBE. RPBE has no dispersion term, so can put a state that dispersion binds, as it does a large adsorbed molecule, far too high. The methods' agreement is therefore also counted without it. A value “on a cluster” is a hybrid's on the slab, corrected to the named method on a cluster that is cut from it, and so isn't independent of that hybrid's."}], "members": [{"member": "(001)-2×1 with rebonded SB steps, at a surface Si atom that is rebonded to a step", "r²SCAN+rVV10": -0.34, "HSE06-D3(BJ)": -0.65, "rev-vdW-DF2": -0.46, "RPBE": 0.16, "ωB97M-V": -0.43}, {"member": "(001)-2×1 with unrebonded SB steps, at a surface Si atom at a step's edge", "r²SCAN+rVV10": 0.03, "CCSD(T) on a cluster": -0.15, "HSE06-D3(BJ)": -0.28, "rev-vdW-DF2": -0.08, "RPBE": 0.64, "ωB97M-V on a cluster": -0.13}, {"member": "(001)-2×1, at a surface Si atom", "note": "Its own record lists a doubt.", "r²SCAN+rVV10": -0.31, "HSE06-D3(BJ)": -0.63, "rev-vdW-DF2": -0.41, "RPBE": 0.2, "ωB97M-V": -0.39}, {"member": "(110), at a surface Si atom", "r²SCAN+rVV10": -0.11, "HSE06-D3(BJ)": -0.39, "rev-vdW-DF2": -0.2, "RPBE": 0.41}], "agreement": {"margin": 0.03, "all methods but RPBE and CCSD(T) on a cluster and ωB97M-V on a cluster": {"on_each_member's_sign": {"agree": 3, "disagree": 0, "too_close_to_tell": 1}, "on_each_pair's_order": {"agree": 5, "disagree": 0, "too_close_to_tell": 1}}, "all methods": {"on_each_member's_sign": {"agree": 0, "disagree": 4}, "on_each_pair's_order": {"agree": 5, "disagree": 0, "too_close_to_tell": 1}}, "HSE06-D3(BJ) against r²SCAN+rVV10": {"on_each_member's_sign": {"agree": 3, "disagree": 0, "too_close_to_tell": 1}, "on_each_pair's_order": {"agree": 5, "disagree": 0, "too_close_to_tell": 1}, "mean_difference": -0.305, "mean_absolute_difference_as_percent_of_the_mean_size": 154.4, "mean_absolute_difference_in_changes_between_members_as_percent_of_their_mean_size": 9.2}, "rev-vdW-DF2 against r²SCAN+rVV10": {"on_each_member's_sign": {"agree": 3, "disagree": 0, "too_close_to_tell": 1}, "on_each_pair's_order": {"agree": 5, "disagree": 0, "too_close_to_tell": 1}, "mean_difference": -0.105, "mean_absolute_difference_as_percent_of_the_mean_size": 53.2, "mean_absolute_difference_in_changes_between_members_as_percent_of_their_mean_size": 7.6}, "ωB97M-V against r²SCAN+rVV10": {"on_each_member's_sign": {"agree": 2, "disagree": 0}, "on_each_pair's_order": {"agree": 0, "disagree": 0, "too_close_to_tell": 1}, "mean_difference": -0.085, "mean_absolute_difference_as_percent_of_the_mean_size": 26.2, "mean_absolute_difference_in_changes_between_members_as_percent_of_their_mean_size": 33.3}, "RPBE against r²SCAN+rVV10": {"on_each_member's_sign": {"agree": 0, "disagree": 3, "too_close_to_tell": 1}, "on_each_pair's_order": {"agree": 5, "disagree": 0, "too_close_to_tell": 1}, "mean_difference": 0.535, "mean_absolute_difference_as_percent_of_the_mean_size": 270.9, "mean_absolute_difference_in_changes_between_members_as_percent_of_their_mean_size": 26.0}}}]}